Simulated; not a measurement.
{"formula": "ScVO4", "space_group": "I4_1/a", "property": "point defect", "of": {"defect": "V on Sc's site"}, "method": {"name": "r²SCAN supercell at one k-point, searched from several starting structures in PBEsol, relaxed in VASP, given its energies by single points in our DFT code, corrected for its size, and set against HSE06's band edges", "program": "VASP 6.6.1 for the supercells' structures, with our DFT code for their energies, our DFT code for the band edges and the permittivity, and pydefect 0.10.1 for the correction", "known_error": "This sort of defect wasn't checked systematically, but donors' levels deeper than 0.1 eV were 0.4 eV from measured ones on average, and anion vacancies' 0.6 eV; formation energies were 0.5 eV off for Schottky and Frenkel pairs, nearly all in halides, and a like calculation of neutral oxygen vacancies was 0.8 eV off. All those tests but the oxygen vacancies' had VASP's energies for the supercells, and not our DFT code's. The cells weren't relaxed again in our DFT code, which would usually change the energies only slightly. A capture's relaxation and emission peak are more sensitive to that."}, "notes": ["Charges from +2 to −2 were calculated, in a supercell of 96 atoms whose images lie 9.7 Å apart. There, at one mean-value k-point, away from Γ, VASP relaxed 23 defect structures with PBEsol, and then, with r²SCAN, the best at each charge that the defect held. A relaxation stops, often at its first step in the second functional, once it is predicted to gain under 4 meV more in the first or 8 meV in the second, and that gain is counted. One that runs out of steps may have up to 50 meV left. The size correction (after Kumagai and Oba) uses a static permittivity of 16 to 25 by axis.", "Where V has a partly filled d or f shell, its levels are less sure, since r²SCAN misplaces such a shell.", "The remaining notes are on the crystal's structure and ground state.", "In our tests on thirteen oxides of pentavalent V, the gap in r²SCAN was from 13% narrower than the measured one to 30% wider, and more often wider."], "caution": "Some of these results are doubtful; see the notes after them.", "values": {"host_band_gap_eV": 3.98, "stable_charges": [2, 1, 0, -1], "transition_levels": [{"charges": "+2/+1", "above_valence_band_eV": 1.56, "below_conduction_band_eV": 2.42}, {"charges": "+1/0", "above_valence_band_eV": 2.17, "below_conduction_band_eV": 1.81}, {"charges": "0/-1", "above_valence_band_eV": 3.4, "below_conduction_band_eV": 0.57}], "formation_energy_with_fermi_level_at_valence_band_top_eV": {"+2": -2.63, "+1": -1.07, "0": 1.1, "-1": 4.5}, "formation_energy_with_fermi_level_in_mid_gap_eV": 0.92, "growth_for_these_energies": {"favours_the_defect": "most", "chemical_potentials_from_elements_at_0_K_eV": {"V": -3.98, "Sc": -6.91}, "in_equilibrium_with": ["solid V₉O₁₇", "solid V₆O₁₃ from the Materials Project"]}, "opposite_growth": {"chemical_potentials_from_elements_at_0_K_eV": {"V": -6.29, "Sc": -7.99}, "in_equilibrium_with": ["O₂ gas at 1000 K and 1 bar", "solid Sc₂O₃ from the Materials Project"], "adds_to_formation_energy_eV": 1.23}, "unpaired_electrons": {"+2": 0, "+1": 1, "0": 2, "-1": 3}, "capture_of_a_carrier": {"charge_before": 0, "captures": "hole", "zero_phonon_line_eV": 2.17, "relaxation_energy_eV": 0.55, "mean_phonon_energy_meV": 82, "huang_rhys_factor": null, "classical_barrier_to_nonradiative_capture_eV": null, "emission_peak_if_radiative_eV": 1.62, "emission_width_at_300_K_eV": 0.52}}, "structure": {"origin_choice": 2, "cell": {"a": 4.851, "c": 10.621}, "sites": [["Sc", "4a", 0, 0.25, 0.125], ["V", "4b", 0, 0.25, 0.625], ["O", "16f", 0.1617, 0.0111, 0.2928]], "relaxed_in": "r²SCAN", "starting_structure": "a calculated one from the Open Quantum Materials Database"}, "ground_state": {"method": "r²SCAN", "program": "our DFT code", "energy_above_hull_meV_per_atom": 24, "magnetic_order": "none"}, "notes_on_the_results": {"notes": ["Aligned by the mean electrostatic potential, HSE06's valence-band top lies 0.66 eV below r²SCAN's, and its conduction-band bottom 0.58 eV above r²SCAN's, whose gap is 2.74 eV with the supercell's settings. Unless it is said below, a deep level stays put while those edges move, so its depth changes by that edge's shift.", "The formation energies and levels are from single points in our DFT code with r²SCAN, at the same k-point, on the structures that VASP relaxed: the perfect cell's and the defect's at charges of +2, +1, 0, −1 and −2. The elements' energies are our DFT code's too, as the chemical potentials are. The structures, the spins, the orbitals that decide which states count and the relaxation that follows a capture are VASP's. So are r²SCAN's own gap and band edges above, and the energy by which the perfect crystal traps a carrier, which therefore compares only roughly with the energies here.", "At a charge of +2, it has 8 O at 1.91 to 2.22 Å, where Sc had 8 O at 2.19 to 2.27 Å. At a charge of +1, with one unpaired electron and 83% of the atoms' spin on one V, it has 8 O at 2.04 to 2.15 Å, where Sc had 8 O at 2.19 to 2.27 Å. At a charge of 0, with two unpaired electrons and 84% of the atoms' spin on one V, it has 8 O at 2.10 to 2.23 Å, where Sc had 8 O at 2.19 to 2.27 Å. At a charge of −1, with three unpaired electrons and 53% of the atoms' spin on one V, it has 8 O at 2.09 to 2.25 Å, where Sc had 8 O at 2.19 to 2.27 Å.", "At a charge of 0 the defect can capture a hole from the valence-band top, which frees 2.17 eV. The atoms then move, by 1.2 amu^½ Å in mass-weighted distance, and give 0.55 eV to phonons, so the emission peaks at 1.62 eV. Of that relaxation, 0.23 eV is the correction for the cell's size, mostly for the ions' polarisation beyond it. The motion and its forces are only those within the cell. By the forces that set off that motion, the phonons' mean energy is 82 meV. That makes the band 0.50 eV wide at half its height in the cold, and 0.52 eV at 300 K. The classical barrier to capture and the Huang–Rhys factor are too sensitive to the small forces that were left on the initial structure to be given. Any error in HSE06's gap passes into these energies. Stiff modes rule the phonons' mean energy, so a Huang–Rhys factor made from it would be a lower bound. This isn't the light of a transition within V's own d or f shells, which wasn't calculated. The hole is taken from its band's edge, though by this method it first traps itself in this crystal, by perhaps 0.25 eV, which would lower the zero-phonon line by as much. In our tests in GaN, this method's emission peaks were 0.15 to 0.9 eV too low.", "These numbers aren't settled, and are only for information. With the Fermi level at the valence-band top, the formation energy came out at 9.10 eV at a charge of −2.", "O₂ is taken as no richer than at 1000 K and 1 bar, and all else is at 0 K. With the Fermi level less than 1.31 eV above the valence-band top its energy is below zero, so it would form until it had pushed the Fermi level back.", "The level (0/−1) lies inside r²SCAN's own conduction band, and would leave the gap if it moved with that edge to HSE06's. By this method, the last electron at a charge of −1 is bound hardly more deeply, if at all, than one that traps itself in the perfect crystal, which gains 0.53 eV with its self-interaction avoided. So it may belong or pass to the host, and that charge may not be stable. Only the nearest neighbours are listed, so longer bonds may be left out. In such a compound of V, HSE06's gap may be too wide as well as too narrow, and the levels' depths err with it. The edges' error also passes into the formation energies of charged states, and of those with a shallow or localised carrier.", "The remaining notes are on the crystal's structure and ground state.", "The crystal lies 24 meV per atom above another structure of this formula, a measured one (COD 4501809) in space group I4_1/amd."]}, "run_times": {"this_property": ["Our DFT code, r²SCAN single point, 7 runs: from 4 s (12 atoms, 75 k-points) to 3.7 min (96 atoms, 1 k-point, spin-polarised, charged cell) on 4 vCPUs, summing to 9.4 min.", "Our DFT code, HSE06 single point with band energies (12 atoms, 75 k-points, bands at 1 k-point): 24 s on 16 vCPUs (AMD EPYC).", "Our DFT code, r²SCAN single point with band energies (12 atoms, 147 k-points, bands at 4 k-points): 6 s on 4 vCPUs (AMD EPYC).", "Our DFT code, r²SCAN DFPT Γ-point phonons, permittivity and Born charges with their ground state (12 atoms, 128 k-points, further k-points of its own for the field's response): 15 s on 16 vCPUs (AMD EPYC).", "pydefect, finite-size charge corrections, 23 runs: 2 to 4 s each on 4 vCPUs (AMD EPYC), summing to 66 s.", "Its runs, timed or not, include those on the perfect crystal, and any on an element, but not those behind its hull of competing phases."]}}